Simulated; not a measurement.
{"formula": "DyVO4", "space_group": "I4_1/amd", "property": "formation and cohesive energy", "units": {"formation energy": "eV per atom"}, "notes": ["The measured volume is a single paper's, mostly at room temperature, and other papers' can differ from it by 1 or 2%.", "These energies are for 0 K, without zero-point motion, and without spin–orbit coupling unless their method names it.", "The starting structure is a measured one from the Crystallography Open Database, with 12 atoms in the primitive cell.", "Our PAW files hold the 4f electrons of Dy in the core, as those of a trivalent ion, so its 4f moments and levels are left out unless a method treats that shell by name.", "The ground states with a U are in PBE+U (U = 2.4 eV on V).", "A method without structure_from relaxed the crystal itself. Its time sums all of its runs on this crystal, with any search of magnetic orders. A method with structure_from starts from that ground state, whose runs its time leaves out, and so does one with relaxed_again_from, which then relaxes the crystal by its own method. Runs on elements and free atoms, which many crystals share, are mostly left out too. Machines differ, so like runs' times can differ severalfold. K-points are counted before symmetry."], "calculated": {"the local density approximation": [{"method": "LDA", "program": "our DFT code", "notes": ["Its PAW files were made for PBE, and in tests two programs' LDA formation energies typically differed by 0.01 eV per atom, and by 0.02 in oxides."], "values": {"formation energy": -3.355}, "volume_above_measured_percent": -5.2, "vCPU_hours": 0.041, "longest_run": "Our DFT code, LDA relaxation (12 atoms, 4×4×4 k-mesh, 5 steps): 14 s on 4 vCPUs (Intel Xeon)"}], "GGAs": [{"method": "BLYP", "program": "our DFT code", "values": {"formation energy": -3.207}, "volume_above_measured_percent": 4.2, "vCPU_hours": 0.051, "longest_run": "Our DFT code, BLYP relaxation (12 atoms, 4×4×4 k-mesh, 6 steps): 17 s on 4 vCPUs (Intel Xeon)"}, {"method": "PBE", "program": "VASP 6.6.1", "values": {"formation energy": -3.051}, "volume_above_measured_percent": 1.3}, {"method": "PBE", "program": "our DFT code", "values": {"formation energy": -3.05}, "volume_above_measured_percent": 1.3, "vCPU_hours": 0.041, "longest_run": "Our DFT code, PBE relaxation (12 atoms, 4×4×4 k-mesh, 6 steps): 14 s on 4 vCPUs (Intel Xeon)"}, {"method": "PBEsol", "program": "our DFT code", "values": {"formation energy": -3.104}, "volume_above_measured_percent": -2.3, "vCPU_hours": 0.048, "longest_run": "Our DFT code, PBEsol relaxation (12 atoms, 4×4×4 k-mesh, 6 steps): 16 s on 4 vCPUs (Intel Xeon)"}, {"method": "PBEsol", "program": "VASP 6.6.1", "values": {"formation energy": -3.111}, "volume_above_measured_percent": -2.3}, {"method": "revPBE", "program": "our DFT code", "values": {"formation energy": -2.912}, "volume_above_measured_percent": 3.6, "vCPU_hours": 0.048, "longest_run": "Our DFT code, revPBE relaxation (12 atoms, 4×4×4 k-mesh, 6 steps): 17 s on 4 vCPUs (Intel Xeon)"}, {"method": "RPBE", "program": "our DFT code", "values": {"formation energy": -2.908}, "volume_above_measured_percent": 4.4, "vCPU_hours": 0.037, "longest_run": "Our DFT code, RPBE relaxation (12 atoms, 4×4×4 k-mesh, 7 steps): 10 s on 4 vCPUs (AMD EPYC)"}], "GGAs with dispersion forces": [{"method": "BEEF-vdW", "program": "VASP 6.6.1", "values": {"formation energy": -3.07}, "volume_above_measured_percent": 2.6}, {"method": "optB86b-vdW", "program": "VASP 6.6.1", "values": {"formation energy": -3.215}, "volume_above_measured_percent": -0.7}, {"method": "optB88-vdW", "program": "VASP 6.6.1", "values": {"formation energy": -3.306}, "volume_above_measured_percent": 0.1}, {"method": "PBE+D3", "program": "our DFT code", "values": {"formation energy": -3.062}, "volume_above_measured_percent": -0.6, "vCPU_hours": 0.057, "longest_run": "Our DFT code, PBE+D3 relaxation (12 atoms, 4×4×4 k-mesh, 7 steps): 19 s on 4 vCPUs (Intel Xeon)"}, {"method": "rev-vdW-DF2", "program": "VASP 6.6.1", "values": {"formation energy": -3.204}, "volume_above_measured_percent": -0.5}, {"method": "revPBE+D3", "program": "our DFT code", "values": {"formation energy": -2.942}, "volume_above_measured_percent": -0.3, "vCPU_hours": 0.047, "longest_run": "Our DFT code, revPBE+D3 relaxation (12 atoms, 4×4×4 k-mesh, 7 steps): 19 s on 4 vCPUs (Intel Xeon)"}, {"method": "rVV10", "program": "VASP 6.6.1", "values": {"formation energy": -3.232}, "volume_above_measured_percent": 2.0}, {"method": "vdW-DF-cx", "program": "VASP 6.6.1", "values": {"formation energy": -3.148}, "volume_above_measured_percent": -1.5}, {"method": "vdW-DF2", "program": "VASP 6.6.1", "values": {"formation energy": -3.388}, "volume_above_measured_percent": 5.8}, {"method": "vdW-DF3-opt2", "program": "VASP 6.6.1", "values": {"formation energy": -3.237}, "volume_above_measured_percent": -1.0}], "meta-GGAs": [{"method": "LAK", "program": "VASP 6.6.1", "values": {"formation energy": -3.335}, "volume_above_measured_percent": 0.8, "notes_on_the_results": {"notes": ["Its formation energy is from hcp Dy (space group P6_3/mmc, with weak ferromagnetic 5d moments in LAK), bcc V (space group Im-3m, antiferromagnetic in LAK, unlike the real metal) and O₂ molecules."]}}, {"method": "MS2", "program": "VASP 6.6.1", "values": {"formation energy": -3.106}, "volume_above_measured_percent": -1.9}, {"method": "revTPSS", "program": "VASP 6.6.1", "notes": ["In our tests this functional took one or more elements, which it isn't run on, to energies that seem too low by over 0.1 eV per atom. A compound could do the same."], "values": {"formation energy": -3.019}, "volume_above_measured_percent": -0.3}, {"method": "r²SCAN", "program": "our DFT code", "values": {}, "volume_above_measured_percent": -1.3, "vCPU_hours": 0.051, "longest_run": "Our DFT code, r²SCAN relaxation (12 atoms, 4×4×4 k-mesh, 5 steps): 16 s on 4 vCPUs (AMD EPYC)"}, {"method": "r²SCAN", "program": "VASP 6.6.1", "values": {}, "volume_above_measured_percent": -1.2}, {"method": "r²SCAN+D3", "program": "our DFT code", "values": {"formation energy": -3.323}, "volume_above_measured_percent": -2.1, "vCPU_hours": 0.067, "longest_run": "Our DFT code, r²SCAN+D3 single point (12 atoms, 4×4×4 k-mesh, spin-polarised): 16 s on 4 vCPUs (Intel Xeon)"}, {"method": "r²SCAN+D4", "program": "our DFT code", "values": {"formation energy": -3.357}, "volume_above_measured_percent": -2.0, "vCPU_hours": 0.066, "longest_run": "Our DFT code, r²SCAN+D4 single point (12 atoms, 4×4×4 k-mesh, spin-polarised): 16 s on 4 vCPUs (Intel Xeon)"}, {"method": "r²SCAN+rVV10", "program": "our DFT code", "values": {}, "volume_above_measured_percent": -2.2, "vCPU_hours": 0.11, "longest_run": "Our DFT code, r²SCAN+rVV10 relaxation (12 atoms, 4×4×4 k-mesh, 6 steps): 38 s on 4 vCPUs (Intel Xeon)"}, {"method": "SCAN", "program": "VASP 6.6.1", "values": {"formation energy": -3.326}, "volume_above_measured_percent": -2.3, "notes_on_the_results": {"notes": ["Its formation energy is from hcp Dy (space group P6_3/mmc, with weak ferromagnetic 5d moments in SCAN), bcc V (space group Im-3m, ferromagnetic in SCAN, unlike the real metal) and O₂ molecules."]}}], "functionals with a Hubbard U": [{"method": "PBE+U", "program": "our DFT code", "is_fitted_to_such_measurements": true, "notes": ["The reference energies of O₂, F₂, Cl₂ and each metal with a U, and most values of U, were fitted to measured formation enthalpies, which may have included this crystal's."], "values": {"formation energy": -3.199}, "volume_above_measured_percent": 1.5, "vCPU_hours": 0.062, "longest_run": "Our DFT code, PBE+U single point with band energies (12 atoms, 256 k-points, bands at 60 k-points): 13 s on 4 vCPUs (Intel Xeon)"}], "hybrid functionals": [{"method": "B3LYP", "program": "our DFT code", "values": {}, "volume_above_measured_percent": 1.2, "vCPU_hours": 0.3, "longest_run": "Our DFT code, B3LYP relaxation (12 atoms, 3×3×3 k-mesh, 5 steps): 33 s on 16 vCPUs (AMD EPYC)"}, {"method": "HSE06", "program": "our DFT code", "values": {"formation energy": -3.157}, "volume_above_measured_percent": -1.4, "vCPU_hours": 0.34, "longest_run": "Our DFT code, HSE06 relaxation (12 atoms, 3×3×3 k-mesh, 4 steps): 43 s on 16 vCPUs (Intel Xeon)", "notes_on_the_results": {"notes": ["Its formation energy is from hcp Dy (space group P6_3/mmc, with weak ferromagnetic 5d moments in HSE06), bcc V (space group Im-3m, ferromagnetic in the lowest state that our search found in HSE06, unlike the real metal; the moments lower it by about 35 meV per atom) and O₂ molecules."]}}, {"method": "HSE06+D3", "program": "our DFT code", "values": {"formation energy": -3.147}, "volume_above_measured_percent": -3.6, "vCPU_hours": 0.47, "longest_run": "Our DFT code, HSE06+D3 relaxation (12 atoms, 3×3×3 k-mesh, 5 steps): 56 s on 16 vCPUs (Intel Xeon)", "notes_on_the_results": {"notes": ["Its formation energy is from hcp Dy (space group P6_3/mmc, with weak antiferromagnetic 5d moments in HSE06+D3), bcc V (space group Im-3m, ferromagnetic in the lowest state that our search found in HSE06+D3, unlike the real metal; the moments lower it by about 35 meV per atom) and O₂ molecules."]}}, {"method": "HSEsol", "program": "our DFT code", "values": {"formation energy": -3.225}, "volume_above_measured_percent": -3.9, "vCPU_hours": 0.53, "longest_run": "Our DFT code, HSEsol relaxation (12 atoms, 3×3×3 k-mesh, 5 steps): 92 s on 16 vCPUs (AMD EPYC)", "notes_on_the_results": {"notes": ["Its formation energy is from hcp Dy (space group P6_3/mmc, with weak antiferromagnetic 5d moments in HSEsol), bcc V (space group Im-3m, ferromagnetic in the lowest state that our search found in HSEsol, unlike the real metal) and O₂ molecules."]}}, {"method": "PBE0", "program": "our DFT code", "values": {}, "volume_above_measured_percent": -1.4, "vCPU_hours": 0.39, "longest_run": "Our DFT code, PBE0 single point with band energies (12 atoms, 32 k-points, bands at 1 k-point): 37 s on 16 vCPUs (AMD EPYC)"}, {"method": "r²SCAN0", "program": "our DFT code", "values": {}, "volume_above_measured_percent": -2.8, "vCPU_hours": 1.0, "longest_run": "Our DFT code, r²SCAN0 relaxation (12 atoms, 3×3×3 k-mesh, 6 steps): 3.2 min on 16 vCPUs (AMD EPYC)"}, {"method": "r²SCANh", "program": "our DFT code", "values": {}, "volume_above_measured_percent": -2.0, "vCPU_hours": 0.16, "H100_GPU_hours": 0.0072, "longest_run": "Our DFT code, r²SCANh relaxation (12 atoms, 3×3×3 k-mesh, 5 steps): 26 s on one H100 GPU"}]}, "without_a_value": [{"methods": ["AM05 in VASP"], "why": "It ran, and gave no value of this that we count. Its report says: Elemental O couldn't be calculated in AM05, so there is no formation energy."}, {"methods": ["r²SCAN in ABINIT"], "why": "Our set-up doesn't run it."}, {"methods": ["r²SCAN-L in VASP"], "why": "Our set-up doesn't run it."}, {"methods": ["OFR2 in VASP"], "why": "Our set-up doesn't run it."}]}